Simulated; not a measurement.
{"formula": "Sr2Bi2O5", "space_group": "Pnma", "property": "band gap under pressure", "method": {"name": "r²SCAN, from cells of slightly less and more volume with the shape and atoms relaxed, at 0 K", "program": "dft", "known_error": "In our tests of r²SCAN on nine mostly stiff crystals without moments, the gap's dE/d ln V was on average 1.0 eV from the measured one and its dE/dP 7 meV per GPa, though a soft crystal's error per GPa can be many times that."}, "notes": ["The slopes leave out spin–orbit coupling, which can change them."], "caution": "Some of these results are doubtful; see the notes after them.", "structure": {"cell": {"a": 14.385, "b": 6.185, "c": 7.671}, "sites": [["Sr", "4c", 0.0533, 0.25, 0.1233], ["Sr", "4c", 0.0661, 0.25, 0.6267], ["Bi", "4c", 0.3089, 0.25, 0.369], ["Bi", "4c", 0.3161, 0.25, 0.8836], ["O", "4c", 0.258, 0.25, 0.6282], ["O", "8d", 0.0864, 0.5102, 0.3674], ["O", "8d", 0.0929, 0.511, 0.882]], "relaxed_in": "r²SCAN", "starting_structure": "a calculated one from the Materials Project"}, "values": {"gap_slope_with_pressure_meV_per_GPa": -14.7, "gap_slope_with_log_volume_eV": 0.68, "least_direct_gap_slope_with_log_volume_eV": 0.44, "hydrostatic_bulk_modulus_GPa": 46.4}, "ground_state": {"method": "r²SCAN", "program": "dft", "energy_above_hull_meV_per_atom": 0, "band_gap_eV": 2.67, "band_gap_with_spin_orbit_eV": 2.61, "magnetic_order": "none"}, "notes_on_the_results": {"notes": ["With 2% less and more volume (steps of 0.02 in ln V), and the shape and atoms relaxed, the pressure changes by +1.00 and −0.86 GPa, which is a bulk modulus of 46.4 GPa. Each 1% of volume changes a by 0.59%, b by 0.12% and c by 0.30%.", "The r²SCAN gap changes by −12 meV when squeezed and by +15 meV when stretched, so dE/d ln V is 0.68 eV and dE/dP is −14.7 meV per GPa.", "The least direct gap changes by −9 meV when squeezed and by +9 meV when stretched, so its dE/d ln V is 0.44 eV and its dE/dP is −9.5 meV per GPa.", "A slope of under 1 eV in the volume is within the method's error, so even its sign is unsure.", "The remaining notes are on the crystal's structure and ground state.", "Learned potentials relaxed some other structures of this formula and put them higher, and DFT didn't calculate them, so one may still be lower.", "Without spin–orbit coupling, a wide gap in r²SCAN of an oxide of Bi is typically within about 10% of the measured edge of absorption."]}, "run_times": {"this_property": ["r²SCAN relaxation in a fixed cell, 6 runs (36 atoms, 60 k-points): from 39 s (3 steps) to 2.5 min (6 steps) on 16 vCPUs (AMD EPYC), summing to 7.5 min.", "r²SCAN single point with band energies, 3 runs (36 atoms, 18 k-points): from 15 s (bands at 35 k-points) to 23 s (bands at 26 k-points) on 16 vCPUs (AMD EPYC), summing to 60 s.", "Together these used 2.3 vCPU-hours."]}}